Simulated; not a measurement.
{"formula": "BiPtSbO6", "space_group": "P-31c", "property": "infrared spectrum", "method": {"name": "r²SCAN, from the harmonic vibrations at Γ and the Born charges", "program": "dft", "known_error": "In our tests of r²SCAN on 200 measured infrared and Raman lines of 41 crystals, half of the frequencies were within 1.6% and nine in ten within 7%, soft ones worst, but no intensity was compared with a measurement."}, "notes": ["By symmetry, the optical modes are 3A1g + 8Eg, seen in Raman spectra alone; 5A2u + 9Eu, seen in infrared spectra alone; and 4A1u + 5A2g, seen in neither.", "Only a few kinds of bond are examined in naming a mode's motion, so it may also stretch others.", "The lines are at their harmonic, transverse frequencies. Stability away from Γ wasn't calculated. Intensities are areas, averaged over directions and for a mole of the formula as it's written. A relative one has the largest as 100, and is null where symmetry forbids the line. Brackets give the direction of the field that is absorbed. Only the main shares of the kinetic energy are given.", "The values leave out spin–orbit coupling.", "The remaining notes are on the crystal's structure and ground state.", "In our tests on compounds of Rh, Ir, Pd, Pt or Au with oxygen or a halogen, the gap in r²SCAN was typically 30 to 50% narrower than HSE06's, which may itself be too wide.", "With spin–orbit coupling a gap in r²SCAN is usually too narrow, so it needn't be nearer the real one than the gap without."], "values": {"infrared_active_lines": 14, "strongest_line_cm-1": 498, "its_intensity_km_per_mol": 3265, "total_intensity_km_per_mol": 7442, "highest_polar_longitudinal_frequency_cm-1": 656, "lines": [{"frequency_cm-1": 79, "symmetry": "Eu (⊥ c)", "relative_intensity": 0, "raman_active": false, "kinetic_energy": "Bi 98%"}, {"frequency_cm-1": 83, "symmetry": "Eg", "relative_intensity": null, "raman_active": true, "kinetic_energy": "Pt 50%, Sb 29%, O 21%"}, {"frequency_cm-1": 94, "symmetry": "A2u (∥ c)", "relative_intensity": 10, "raman_active": false, "kinetic_energy": "Bi 59%, Pt 27%"}, {"frequency_cm-1": 105, "symmetry": "Eu (⊥ c)", "relative_intensity": 11, "raman_active": false, "kinetic_energy": "Bi 66%, Pt 18%"}, {"frequency_cm-1": 108, "symmetry": "A2g", "relative_intensity": null, "raman_active": false, "kinetic_energy": "Pt 58%, O 24%, Sb 19%"}, {"frequency_cm-1": 143, "symmetry": "A1u", "relative_intensity": null, "raman_active": false, "kinetic_energy": "Bi 99%"}, {"frequency_cm-1": 168, "symmetry": "A2g", "relative_intensity": null, "raman_active": false, "kinetic_energy": "Sb 65%, Pt 28%"}, {"frequency_cm-1": 177, "symmetry": "A2u (∥ c)", "relative_intensity": 0, "raman_active": false, "kinetic_energy": "Sb 63%, Pt 24%"}, {"frequency_cm-1": 195, "symmetry": "A2u (∥ c)", "relative_intensity": 6, "raman_active": false, "kinetic_energy": "O 92%"}, {"frequency_cm-1": 198, "symmetry": "Eu (⊥ c)", "relative_intensity": 0, "raman_active": false, "kinetic_energy": "O 93%"}, {"frequency_cm-1": 229, "symmetry": "Eg", "relative_intensity": null, "raman_active": true, "kinetic_energy": "O 79%"}, {"frequency_cm-1": 272, "symmetry": "A2g", "relative_intensity": null, "raman_active": false, "kinetic_energy": "O 88%"}, {"frequency_cm-1": 273, "symmetry": "Eu (⊥ c)", "relative_intensity": 10, "raman_active": false, "kinetic_energy": "Sb 60%, Pt 22%, O 17%"}, {"frequency_cm-1": 280, "symmetry": "Eg", "relative_intensity": null, "raman_active": true, "kinetic_energy": "Sb 50%, O 29%, Pt 21%"}, {"frequency_cm-1": 296, "symmetry": "A1u", "relative_intensity": null, "raman_active": false, "kinetic_energy": "O 100%"}, {"frequency_cm-1": 301, "symmetry": "Eu (⊥ c)", "relative_intensity": 3, "raman_active": false, "kinetic_energy": "O 88%"}, {"frequency_cm-1": 321, "symmetry": "Eg", "relative_intensity": null, "raman_active": true, "kinetic_energy": "O 90%"}, {"frequency_cm-1": 331, "symmetry": "A1g", "relative_intensity": null, "raman_active": true, "kinetic_energy": "O 100%"}, {"frequency_cm-1": 484, "symmetry": "Eu (⊥ c)", "relative_intensity": 19, "raman_active": false, "kinetic_energy": "O 99%", "motion": "stretches Sb–O"}, {"frequency_cm-1": 498, "symmetry": "Eu (⊥ c)", "relative_intensity": 100, "raman_active": false, "kinetic_energy": "O 86%", "motion": "stretches Pt–O"}, {"frequency_cm-1": 509, "symmetry": "Eg", "relative_intensity": null, "raman_active": true, "kinetic_energy": "O 93%", "motion": "stretches Pt–O and Sb–O"}, {"frequency_cm-1": 516, "symmetry": "A2u (∥ c)", "relative_intensity": 49, "raman_active": false, "kinetic_energy": "O 78%", "motion": "stretches Sb–O"}, {"frequency_cm-1": 533, "symmetry": "A2g", "relative_intensity": null, "raman_active": false, "kinetic_energy": "O 94%", "motion": "stretches Sb–O and Pt–O"}, {"frequency_cm-1": 547, "symmetry": "A2u (∥ c)", "relative_intensity": 8, "raman_active": false, "kinetic_energy": "O 92%", "motion": "stretches Pt–O"}, {"frequency_cm-1": 554, "symmetry": "Eg", "relative_intensity": null, "raman_active": true, "kinetic_energy": "O 93%", "motion": "stretches Sb–O"}, {"frequency_cm-1": 581, "symmetry": "Eu (⊥ c)", "relative_intensity": 5, "raman_active": false, "kinetic_energy": "O 99%", "motion": "stretches Pt–O"}, {"frequency_cm-1": 587, "symmetry": "Eu (⊥ c)", "relative_intensity": 7, "raman_active": false, "kinetic_energy": "O 93%", "motion": "stretches Sb–O"}, {"frequency_cm-1": 589, "symmetry": "A1g", "relative_intensity": null, "raman_active": true, "kinetic_energy": "O 100%", "motion": "stretches Pt–O"}, {"frequency_cm-1": 594, "symmetry": "A1u", "relative_intensity": null, "raman_active": false, "kinetic_energy": "O 100%", "motion": "stretches Pt–O"}, {"frequency_cm-1": 595, "symmetry": "Eg", "relative_intensity": null, "raman_active": true, "kinetic_energy": "O 99%", "motion": "stretches Pt–O"}, {"frequency_cm-1": 631, "symmetry": "Eg", "relative_intensity": null, "raman_active": true, "kinetic_energy": "O 95%", "motion": "stretches Sb–O"}, {"frequency_cm-1": 642, "symmetry": "A1u", "relative_intensity": null, "raman_active": false, "kinetic_energy": "O 99%", "motion": "stretches Sb–O"}, {"frequency_cm-1": 654, "symmetry": "A1g", "relative_intensity": null, "raman_active": true, "kinetic_energy": "O 100%"}, {"frequency_cm-1": 667, "symmetry": "A2g", "relative_intensity": null, "raman_active": false, "kinetic_energy": "O 87%", "motion": "stretches Pt–O"}]}, "structure": {"cell": {"a": 5.282, "c": 9.945}, "sites": [["Bi", "2b", 0, 0, 0], ["Pt", "2c", "1/3", "2/3", 0.25], ["Sb", "2d", "2/3", "1/3", 0.25], ["O", "12i", 0.0019, 0.3643, 0.6407]], "relaxed_in": "r²SCAN", "starting_structure": "a calculated one from the Alexandria database"}, "ground_state": {"method": "r²SCAN", "program": "dft", "energy_above_hull_meV_per_atom": 7, "magnetic_order": "none"}, "notes_on_the_results": {"notes": ["The Born charges, as means over directions and each element's atoms, are 5.40 for Bi, 2.68 for Pt, 4.77 for Sb and −2.14 for O. A line's dipole needn't follow from the mean Born charges, since their principal values run from 3.45 to 5.43 for Sb and from −3.50 to −0.82 for O."]}, "run_times": {"this_property": ["r²SCAN DFPT Γ-point phonons, permittivity and Born charges with their ground state (18 atoms, 75 k-points, further k-points of its own for the field's response): 44 s on 16 vCPUs (Intel Xeon)."]}}